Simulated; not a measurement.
{"formula": "Rb3Sr2SbO6", "space_group": "C2/m", "property": "electric field gradients and quadrupole couplings", "method": {"name": "r²SCAN", "program": "dft", "known_error": "In our tests on 74 crystals, 83 quadrupole couplings of various elements lay typically 10% from the measured ones, and within 25% four times in five, though small ones can be far off."}, "notes": ["The gradients are for atoms at rest. Vzz is the tensor's principal value of largest size. A coupling is the size of eQVzz/h, for the isotope's tabulated quadrupole moment Q (Stone, IAEA, INDC(NDS)-0833, 2021). A site's number counts its element's sites in the structure's order.", "Spin–orbit coupling is left out, which can move the gradients at and beside Sb. In our tests it moved some heavy elements' by next to nothing, and Bi's in Bi₂Se₃ by over half.", "The remaining notes are on the crystal's structure and ground state.", "The gap in r²SCAN is typically 20 to 30% too narrow, by our tests."], "values": {"sites": {"Rb1": {"Vzz_1e21_V_per_m2": -17.1, "asymmetry": 0.14, "isotope": "87Rb", "quadrupole_coupling_size_MHz": 55.4, "highest_NQR_line_MHz": 27.8}, "Rb2": {"Vzz_1e21_V_per_m2": -12.9, "asymmetry": 0.18, "isotope": "87Rb", "quadrupole_coupling_size_MHz": 41.7, "highest_NQR_line_MHz": 20.9}, "Sr": {"Vzz_1e21_V_per_m2": 11.2, "asymmetry": 0.04, "isotope": "87Sr", "quadrupole_coupling_size_MHz": 82.5, "highest_NQR_line_MHz": 13.7}, "Sb": {"Vzz_1e21_V_per_m2": 1.49, "asymmetry": 0.35, "Vzz_axis": "at 63° to its shortest bond (to O)", "isotope": "121Sb", "quadrupole_coupling_size_MHz": 19.6, "highest_NQR_line_MHz": 5.74}, "O1": {"Vzz_1e21_V_per_m2": 9.04, "asymmetry": 0.05, "isotope": "17O", "quadrupole_coupling_size_MHz": 5.59, "highest_NQR_line_MHz": 1.68}, "O2": {"Vzz_1e21_V_per_m2": 9.14, "asymmetry": 0.05, "isotope": "17O", "quadrupole_coupling_size_MHz": 5.65, "highest_NQR_line_MHz": 1.7}}}, "structure": {"cell": {"a": 6.176, "b": 10.679, "c": 6.75, "beta": 107.72}, "sites": [["Rb", "2a", 0, 0, 0], ["Rb", "4g", 0, 0.3315, 0], ["Sr", "4h", 0, 0.1666, 0.5], ["Sb", "2d", 0, 0.5, 0.5], ["O", "4i", 0.2855, 0, 0.6803], ["O", "8j", 0.1972, 0.3624, 0.6777]], "relaxed_in": "r²SCAN", "starting_structure": "a calculated one from the Alexandria database"}, "ground_state": {"method": "r²SCAN", "program": "dft", "energy_above_hull_meV_per_atom": 0, "magnetic_order": "none"}, "notes_on_the_results": {"notes": ["By Löwdin's projections, Sb's p orbital along the axis of Vzz holds 0.62 electrons, and the two across it 0.60 each on average. These counts move charge from anions to cations, so they compare only between sites with like neighbours, and to about 0.03 electron. In our tests an imbalance of under 0.2 electron followed the gradient poorly."]}, "run_times": {"this_property": ["r²SCAN single point with electric field gradients (12 atoms, 180 k-points): 21 s on 4 vCPUs (Intel Xeon).", "r²SCAN single point (12 atoms, 180 k-points): 33 s on 4 vCPUs (Intel Xeon).", "Together these used 3.6 vCPU-minutes."]}}